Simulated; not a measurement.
{"formula": "HfZr2Rh", "space_group": "Cmcm", "property": "relaxed structure and formation energy", "method": {"name": "r²SCAN", "program": "dft", "known_error": "On alloys and other crystals with few anions or none in our tests, it missed measured formation enthalpies by 0.05 eV per atom and volumes by 1.5% on average. Its competing phases and elements may have used any of our builds. Put on one zero, their energies agreed within 0.13 meV per atom in nine of ten, but about one magnetic run in fifty ended in another state."}, "notes": ["A learned potential took the relaxation's first steps, and DFT finished it. No distortion of lower symmetry was looked for, except any that an order of spins or orbitals brings, so the crystal may be unstable against one.", "The values with spin–orbit coupling rest on a further run, with no atom moved. All the others leave it out.", "The hull is built from a list of measured and predicted phases of these elements, in the same method. Most of those were relaxed by a learned potential and then loosely by DFT, which in a few left the potential's cell as it was.", "In our tests the cohesive energies of 22 transition metals missed by 0.4 eV per atom on average, and a compound carries its elements' errors in proportion.", "The states at the Fermi level are averaged over about 0.1 eV.", "The formation energy is relative to hcp Hf, ω-Zr (lower in r²SCAN than its usual form) and fcc Rh.", "Our list of phases has no other structure of this formula, so none was compared."], "values": {"formation_energy_eV_per_atom": -0.445, "energy_above_hull_meV_per_atom": 30, "cohesive_energy_eV_per_atom": 6.24, "band_gap_eV": 0.0, "states_at_fermi_level_per_eV_per_atom": 0.98, "unenhanced_sommerfeld_coefficient_mJ_per_K2_per_mol_of_atoms": 2.3, "density_g_per_cm3": 9.36, "volume_Å3_per_atom": 20.57, "magnetic_order": "none", "formation_energy_with_spin_orbit_eV_per_atom": -0.446, "band_gap_with_spin_orbit_eV": 0.0, "states_at_fermi_level_with_spin_orbit_per_eV_per_atom": 0.98, "dimensions_of_bonding": 3, "is_polar": false, "nearest_neighbours_Å": {"Hf–Rh": 2.69, "Zr–Rh": 2.69}, "neighbours": {"Hf": "3 Rh (2 at 2.69 and 1 at 3.24 Å, the nearest two 75° apart), 2 Hf at 3.27 Å and 8 Zr (4 at 3.29 and 4 at 3.36 Å)", "Zr": "3 Rh (2 at 2.69 and 1 at 3.21 Å), 5 Zr (1 at 2.96, 2 at 3.17 and 2 at 3.27 Å) and 4 Hf (2 at 3.29 and 2 at 3.36 Å)", "Rh": "6 Zr (4 at 2.69 and 2 at 3.21 Å) and 3 Hf (2 at 2.69 and 1 at 3.24 Å)"}, "shortest_distances_of_other_pairs_Å": {"Rh–Rh": 3.27}, "lowest_mixture_of_other_formulas": [{"formula": "HfZrRh2", "space_group": "Cmcm", "share_of_atoms": 0.5, "formation_energy_eV_per_atom": -0.929, "structure_is_from": "OQMD"}, {"formula": "HfZr2", "space_group": "P6/mmm", "share_of_atoms": 0.375, "formation_energy_eV_per_atom": -0.03, "structure_is_from": "OQMD"}, {"formula": "Zr", "share_of_atoms": 0.125}], "energy_above_that_mixture_meV_per_atom": 30}, "structure": {"cell": {"a": 3.27, "b": 10.742, "c": 9.368}, "sites": [["Hf", "4c", 0, 0.078, 0.25], ["Zr", "8f", 0, 0.369, 0.0485], ["Rh", "4c", 0, 0.7768, 0.25]], "relaxed_in": "r²SCAN", "before_relaxation": {"source": "a calculated one from the Alexandria database", "space_group": "Cmcm", "cell": {"a": 3.281, "b": 10.73, "c": 9.409}, "sites": [["Hf", "4c", 0, 0.0758, 0.25], ["Zr", "8f", 0, 0.3688, 0.0461], ["Rh", "4c", 0, 0.7749, 0.25]]}}, "notes_on_the_results": {"notes": ["No lower state came from starting with parallel or opposed spins. The first, coarse run had moments, which died in the relaxation."]}, "run_times": {"relaxation_and_ground_state": ["The learned potential PET-MAD, first guess at the structure, which DFT may not use (8 atoms): 7 s on 4 vCPUs (Intel Xeon).", "r²SCAN single point, 16 runs (8 atoms): from 13 s (192 k-points, light settings) to 42 s (192 k-points, spin-polarised, light settings) on 4 vCPUs (AMD EPYC), summing to 7.7 min.", "r²SCAN single point, 2 runs (16 atoms, 96 k-points, spin-polarised, light settings): 21 to 22 s each on 16 vCPUs (AMD EPYC).", "r²SCAN relaxation (8 atoms, 288 k-points, spin-polarised, 7 steps): 29 s on 16 vCPUs (AMD EPYC).", "r²SCAN single point with band energies (8 atoms, 288 k-points, bands at 238 k-points): 14 s on 16 vCPUs (AMD EPYC).", "r²SCAN single point with density of states (8 atoms, 108 k-points, 864-point k-mesh for the density of states): 27 s on 4 vCPUs (AMD EPYC).", "r²SCAN+SOC single point with density of states (8 atoms, 108 k-points, 864-point k-mesh for the density of states): 29 s on 16 vCPUs (AMD EPYC).", "Together these used 64 vCPU-minutes."]}}